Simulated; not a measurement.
{"defect": "a vacancy of Ge", "place": "5.0 Å into the Ge from interface 1, Ge(111) under GeO₂", "stack": "GeO₂ on Ge(111)", "series": ["the Ge vacancy in a stack of GeO₂ on Ge(111), by its depth at interface 1, Ge(111) under GeO₂"], "model": "The clean cell has 187 atoms and is 12.0 × 10.6 Å in the plane. It repeats 16 Å of Ge and 12 Å of amorphous GeO₂, with no vacuum. In the plane the Ge has r²SCAN's lattice constant (a = 5.677 Å). The film is one small, fully bonded network of about 3.7 g/cm³, which stands in for the glass. The channel's atoms with one, two and three bonds to O number 7, 0 and 1 at interface 1, and 7, 0 and 1 at interface 2. The cell is one of 48 networks that were annealed by switching bonds under a model of springs, with four H atoms on chosen sorts of site. The learned potential PET-MAD relaxed the lowest, and r²SCAN chose among eight for a low energy, a clean gap, a small field in the channel and a usual density. The cell was aged until 47 anneals and pushes with PET-MAD proposed nothing that r²SCAN put 0.01 eV lower. r²SCAN then relaxed its atoms and its period. A real interface has many local structures, and this is only one.", "method": "Plane-wave PAW DFT in our DFT code, with waves that fade out about a cutoff of 510 eV and end at 561, the one k-point (¼, ¼, ¼) and 0.01 eV of Gaussian smearing. The meta-GGA r²SCAN and the screened hybrid HSE06 each relaxed all the atoms, at a fixed lattice. The learned potential PET-MAD, which knows no charge, relaxed 62 starts near this site and proposed 20 forms. Rough neutral single points, and then the relaxed states' orbitals, suggested which charges could be stable with the Fermi level between about -0.2 and 1.1 eV on HSE06's scale below. No charge past ±4 was tried, nor past ±2 in a cell that differs from the clean one only by an O atom or an added H. r²SCAN relaxed the likeliest forms, and some that were built by rule, with the charge +4, +3, +2, +1, 0, −1, −2, −3 or −4. In each charge that it held, it also relaxed any new form among the lowest two that another learned potential found from those forms and 32 or more distortions. That search had two rounds, whose starts and forms are counted together, repeats included. The second had more and other distortions, and handed up to twice as many forms to r²SCAN. HSE06 relaxed the lowest of them and further starts, with the charge +1, 0, −1, −2, −3 or −4. Each charge's lowest state was then solved again, in every functional, with a free spin and a search for lower electronic states. A charge counts only if it stays at the defect. Its periodic images are removed by this study's own solution of Komsa and Pasquarello's model, with a Gaussian charge and a fitted dipole between layers of calculated permittivity, lined up at the far atoms. As a check, HSE06 relaxed each state again in a cell of twice the area, without that search. A layer's band edges are calculated apart, in the same functional on a k-mesh, and lined up by the potential at its inner atoms. They are the bulk material's, and lack a thin layer's confinement, though a monolayer's are those of the lone sheet. A crystal's have r²SCAN's shift from spin–orbit coupling, which nothing else has, and a glass's lie in the tails of its bands. No energy has vibrations or temperature.", "known_errors": "Against 10 measured levels of dangling bonds at Si and SiC under SiO₂, HSE06 was 0.58 eV off on average (28% of the gap). That failed our check, as it did no better between like cases than predicting no change. On Si its +1/0 levels were on average 0.31 eV too low (28%), and its 0/−1 levels 0.13 eV too high (12%). On SiC those of a C adatom over a second-layer C, which may not be the measured centre, were 2.01 eV too high (62%). Against 46 measured levels of main-group defects in bulk crystals, placed in the middle of such stacks' channels, HSE06 gave a value for 43, and was 0.13 eV off on average (7% of the gap). That missed our marks, but beat predicting no change between like cases. Against 24 measured levels of transition metals placed likewise, HSE06 was 0.18 eV off on average (13% of the gap). That passed our check. Against 9 measured levels in insulators, which are less surely assigned, HSE06 gave a value for 7, and was 0.54 eV off on average (8% of the insulator's calculated gap), mostly too low. That missed our marks, but beat predicting no change between like cases. Against 36 measured valence offsets at insulators, HSE06 was 0.73 eV off on average (36% of their size), mostly too low. That missed our marks, but beat predicting no change between like cases. HSE06's isotropic hyperfine couplings were a median of 22% from 9 measured ones. That missed our marks, but beat predicting no change between like cases. This stack's HSE06 barrier for holes from Ge into amorphous GeO₂, as a mean over its interfaces, is 0.59 eV (15%) under the median of 3 laboratories' measurements, which span 0.9 eV. A 4×4 k-mesh moved r²SCAN's formation energies of seven defects by up to 0.03 eV (about 1%) in a stack on Si that is 12 Å wide, and a Si vacancy's by 0.18 eV (about 5%) in one of 11 Å. The search for forms had one round unless the method says two, and it can miss a lower one, above all in a glass. After one round, a harder search put some charge over 0.1 eV lower in r²SCAN in 18 of 70 random defects, by 0.55 eV on average (19% of those formation energies) and up to 1.3. After two, a third round did so in 8 of 50 others, by 0.47 eV on average (23% of those formation energies) and up to 1.0. A state with fewer than two unpaired electrons had our DFT code's light search for lower electronic states, and its standard one lowered none of 180 such states. In 139 defects, VASP's r²SCAN levels on the same structures differed by 0.02 eV on average (0.8% of the first layer's HSE06 gap).", "notes": ["In r²SCAN charge −1 lies 0.25 eV lower, by its relaxation alone, once the defect has moved to a site nearby, which isn't counted here.", "In r²SCAN charge −2 lies 0.67 eV lower, by its relaxation alone, once the defect has moved to a site nearby, which isn't counted here.", "A cell of twice the area moves HSE06's energy of charge −2 by -0.31 eV, so the values aren't converged to better than that.", "In a cell of twice the area, charge −2 relaxed to other bonds, which is part of its change there.", "At a level outside the gap of Ge, one of the two charges would in time give its carrier to those bands. It stays at the defect here, since this thin cell's gap is wider or its own atoms hold it."], "conventions": "Edges, levels and orbitals count from each functional's own valence edge of Ge, where that layer comes nearest to the defect. A formation energy has the Fermi level there, and exchanges atoms with Ge. A solid element has its r²SCAN structure, a dense k-mesh, and no spin unless it's Cr, Mn, Fe, Co or Ni. Atoms keep their numbers in the clean stack. The near atoms' places count from the defect's centre, with z across the layers. Each is at its periodic image nearest that, so a bond may cross the cell's edge. An IAO charge is an atom's charge in our DFT code's intrinsic atomic orbitals. A distortion includes any shift of whole layers against each other, which so small a cell can exaggerate.", "the_site_in_the_clean_stack_in_HSE06": {"atoms": [{"atom": "Ge56", "bonds_angstrom": ["Ge 2.448", "Ge 2.473", "Ge 2.476", "Ge 2.476"], "bond_angles_degrees": [106.6, 107.0, 109.6, 110.2, 111.6, 111.7], "iao_charge": 0.01}], "distances_between_its_neighbours_angstrom": [3.95, 3.96, 4.02, 4.06, 4.09, 4.09]}, "band_edges_eV": {"HSE06": {"Ge": {"valence": 0.0, "conduction": 0.67}, "amorphous GeO₂": {"valence": -3.26, "conduction": 1.93}}, "HISS": {"Ge": {"valence": 0.0, "conduction": 0.93}, "amorphous GeO₂": {"valence": -3.75, "conduction": 2.53}}, "TASK": {"Ge": {"valence": 0.0, "conduction": 0.73}, "amorphous GeO₂": {"valence": -2.84, "conduction": 2.39}}, "r²SCAN": {"Ge": {"valence": 0.0, "conduction": 0.26}, "amorphous GeO₂": {"valence": -2.6, "conduction": 1.34}}, "G₀W₀ from HSE06, in the bulk crystal, on HSE06's scale, with no like correction to the defect's levels": {"known_error": "G₀W₀'s edges aren't shown to be better than the hybrids'.", "Ge": {"valence": -0.51, "conduction": 0.27}}}, "lowest held charges as the Fermi level rises through the gap of Ge": {"HSE06": ["0", "−1", "−2", "−3"], "HISS": ["0", "−1", "−2", "−3"], "TASK": ["−1", "−2", "−3"], "r²SCAN": ["−1", "−2"]}, "charge_transition_levels": [{"charges": "0/−1", "eV": {"HSE06": 0.06, "HISS": 0.19, "TASK": -0.05, "r²SCAN": -0.1}, "against Ge": {"in the gap": ["HSE06", "HISS"], "under the valence edge": ["TASK", "r²SCAN"]}, "in_HSE06": {"both_charges_can_be_the_lowest": true, "mass_weighted_distortion_angstrom_root_u": 2.4, "from the edges of Ge, eV": {"over_valence": 0.06, "under_conduction": 0.6}, "from the edges of amorphous GeO₂, eV": {"over_valence": 3.32, "under_conduction": 1.86}, "at the fixed atoms of charge 0": {"vertical_level_eV": 0.16, "relaxation_energy_eV": 0.1}, "at the fixed atoms of charge −1": {"vertical_level_eV": -0.04, "relaxation_energy_eV": 0.1}, "eV in a cell of twice the area": -0.01}}, {"charges": "−1/−2", "eV": {"HSE06": 0.31, "HISS": 0.66, "TASK": 0.33, "r²SCAN": 0.09}, "against Ge": {"in the gap": ["HSE06", "HISS", "TASK", "r²SCAN"]}, "in_HSE06": {"both_charges_can_be_the_lowest": true, "mass_weighted_distortion_angstrom_root_u": 8.7, "from the edges of Ge, eV": {"over_valence": 0.31, "under_conduction": 0.35}, "from the edges of amorphous GeO₂, eV": {"over_valence": 3.57, "under_conduction": 1.61}, "at the fixed atoms of charge −1": {"vertical_level_eV": 0.46, "relaxation_energy_eV": 0.15}, "at the fixed atoms of charge −2": {"vertical_level_eV": 0.13, "relaxation_energy_eV": 0.19}, "eV in a cell of twice the area": 0.02}}, {"charges": "−2/−3", "eV": {"HSE06": 0.52, "HISS": 0.71, "TASK": 0.53, "r²SCAN": 0.35}, "against Ge": {"in the gap": ["HSE06", "HISS", "TASK"], "over the conduction edge": ["r²SCAN"]}, "in_HSE06": {"both_charges_can_be_the_lowest": true, "mass_weighted_distortion_angstrom_root_u": 3.2, "from the edges of Ge, eV": {"over_valence": 0.52, "under_conduction": 0.15}, "from the edges of amorphous GeO₂, eV": {"over_valence": 3.78, "under_conduction": 1.41}, "at the fixed atoms of charge −2": {"vertical_level_eV": 0.63, "relaxation_energy_eV": 0.12}, "at the fixed atoms of charge −3": {"vertical_level_eV": 0.42, "relaxation_energy_eV": 0.1}, "eV in a cell of twice the area": 0.81}}, {"charges": "−3/−4", "eV": {"HSE06": 0.77, "HISS": 1.05, "TASK": 0.82, "r²SCAN": 0.59}, "against Ge": {"over the conduction edge": ["HSE06", "HISS", "TASK", "r²SCAN"]}, "in_HSE06": {"both_charges_can_be_the_lowest": true, "mass_weighted_distortion_angstrom_root_u": 2.7, "from the edges of Ge, eV": {"over_valence": 0.77, "under_conduction": -0.11}, "from the edges of amorphous GeO₂, eV": {"over_valence": 4.03, "under_conduction": 1.16}, "at the fixed atoms of charge −3": {"vertical_level_eV": 0.95, "relaxation_energy_eV": 0.17}, "at the fixed atoms of charge −4": {"vertical_level_eV": 0.67, "relaxation_energy_eV": 0.1}, "eV in a cell of twice the area": 0.84}}], "U = E(q+1) + E(q−1) − 2E(q), in eV, by q": {"0": {"r²SCAN": 0.46}, "−1": {"HSE06": 0.25, "HISS": 0.47, "TASK": 0.38, "r²SCAN": 0.19}, "−2": {"HSE06": 0.2, "HISS": 0.05, "TASK": 0.2, "r²SCAN": 0.27}, "−3": {"HSE06": 0.25, "HISS": 0.34, "TASK": 0.29, "r²SCAN": 0.24}}, "charge_states": [{"charge": "0", "formation_energy_eV": {"HSE06": 3.21, "HISS": 3.79, "r²SCAN": 3.08}, "in_HSE06": {"net_spin_moment_mu_B": 0, "atoms": [{"atom": "Ge64", "bonds_angstrom": {"Ge58": 2.516, "Ge60": 2.525, "Ge73": 2.561}, "bond_angles_degrees": [96.0, 99.9, 106.1], "iao_charge": 0.0, "iao_charge_in_the_clean_stack": -0.01}, {"atom": "Ge69", "bonds_angstrom": {"Ge59": 2.457, "Ge78": 2.491, "Ge55": 2.529}, "bond_angles_degrees": [105.4, 109.9, 112.6], "iao_charge": 0.01, "iao_charge_in_the_clean_stack": -0.01}, {"atom": "Ge66", "bonds_angstrom": {"Ge63": 2.46, "Ge75": 2.49, "Ge57": 2.57}, "bond_angles_degrees": [97.9, 102.6, 105.2], "iao_charge": -0.1, "iao_charge_in_the_clean_stack": -0.01}, {"atom": "Ge47", "bonds_angstrom": {"Ge41": 2.462, "Ge37": 2.488, "Ge39": 2.611}, "bond_angles_degrees": [98.8, 99.3, 107.4], "iao_charge": 0.01, "iao_charge_in_the_clean_stack": 0.0}], "distances_across_the_defect_angstrom": {"Ge64–Ge47": 2.9, "Ge69–Ge66": 3.52, "Ge64–Ge66": 3.54, "Ge66–Ge47": 3.72, "Ge64–Ge69": 3.76, "Ge69–Ge47": 3.93}, "largest_move_of_a_host_atom_angstrom": {"within 5 Å": 0.56, "beyond": 0.77}, "localised_orbitals": [{"eV": -0.68, "spin": "both", "filling": 1.0, "share_on_the_near_atoms": 0.43, "largest_shares": {"Ge66": 0.11, "Ge64": 0.04, "Ge75": 0.03, "Ge63": 0.03}}, {"eV": 0.16, "spin": "both", "filling": 0.0, "share_on_the_near_atoms": 0.65, "largest_shares": {"Ge69": 0.16, "Ge66": 0.09, "Ge47": 0.05, "Ge57": 0.04}}, {"eV": 0.44, "spin": "both", "filling": 0.0, "share_on_the_near_atoms": 0.62, "largest_shares": {"Ge64": 0.13, "Ge47": 0.12, "Ge69": 0.07, "Ge39": 0.06}}], "included_correction_for_periodic_images_eV": 0.0, "near_atoms_angstrom": {"Ge64": [-1.76, -1.0, 0.27], "Ge66": [0.12, 1.95, 0.85], "Ge47": [-0.35, -0.21, -2.14], "Ge69": [1.95, -1.07, 0.93], "Ge73": [-1.84, -0.95, 2.83], "Ge39": [1.72, 1.03, -3.14], "Ge57": [-1.89, 3.27, -0.03], "Ge55": [1.94, -3.38, -0.08], "Ge63": [1.9, 3.43, 0.02], "Ge59": [3.93, 0.05, 0.01], "Ge58": [-2.01, -3.47, -0.12], "Ge41": [-2.13, 1.05, -3.27], "Ge60": [-4.05, 0.01, -0.08], "Ge75": [0.02, 2.36, 3.3], "Ge37": [-0.12, -2.39, -3.32], "Ge78": [2.01, -1.23, 3.42], "Ge82": [-0.12, -2.41, 3.8]}}, "change of HSE06's formation energy in a cell of twice the area, eV": 0.05}, {"charge": "−1", "formation_energy_eV": {"HSE06": 3.27, "HISS": 3.97, "r²SCAN": 2.99}, "in_HSE06": {"net_spin_moment_mu_B": 1, "atoms": [{"atom": "Ge64", "bonds_angstrom": {"Ge60": 2.506, "Ge58": 2.51, "Ge73": 2.554}, "bond_angles_degrees": [97.0, 99.2, 106.2], "iao_charge": 0.02, "iao_charge_in_the_clean_stack": -0.01}, {"atom": "Ge69", "bonds_angstrom": {"Ge59": 2.472, "Ge78": 2.502, "Ge55": 2.508}, "bond_angles_degrees": [103.0, 108.3, 108.5], "iao_charge": -0.08, "iao_charge_in_the_clean_stack": -0.01}, {"atom": "Ge66", "bonds_angstrom": {"Ge63": 2.473, "Ge75": 2.507, "Ge57": 2.542}, "bond_angles_degrees": [97.8, 101.5, 101.8], "iao_charge": -0.15, "iao_charge_in_the_clean_stack": -0.01}, {"atom": "Ge47", "bonds_angstrom": {"Ge41": 2.466, "Ge37": 2.494, "Ge39": 2.614}, "bond_angles_degrees": [98.3, 98.5, 107.1], "iao_charge": 0.01, "iao_charge_in_the_clean_stack": 0.0}], "distances_across_the_defect_angstrom": {"Ge64–Ge47": 2.88, "Ge64–Ge66": 3.45, "Ge69–Ge66": 3.5, "Ge66–Ge47": 3.61, "Ge64–Ge69": 3.68, "Ge69–Ge47": 3.83}, "largest_move_of_a_host_atom_angstrom": {"within 5 Å": 0.55, "beyond": 0.75}, "hirshfeld_spins": {"Ge69": 0.26, "Ge66": 0.1, "Ge57": 0.05, "Ge55": 0.05}, "hyperfine_couplings_MHz": [{"atom": "Ge69", "isotope": "Ge-73", "isotropic": -134.5, "principal_values": [-160.6, -121.9, -121.0]}, {"atom": "Ge66", "isotope": "Ge-73", "isotropic": -114.0, "principal_values": [-121.7, -110.8, -109.6]}, {"atom": "Ge47", "isotope": "Ge-73", "isotropic": -24.6, "principal_values": [-26.6, -23.7, -23.5]}, {"atom": "Ge57", "isotope": "Ge-73", "isotropic": -21.1, "principal_values": [-26.3, -18.5, -18.4]}], "localised_orbitals": [{"eV": -0.5, "spin": "up", "filling": 1.0, "share_on_the_near_atoms": 0.45, "largest_shares": {"Ge66": 0.11, "Ge64": 0.04, "Ge63": 0.04, "Ge75": 0.04}}, {"eV": -0.39, "spin": "down", "filling": 1.0, "share_on_the_near_atoms": 0.55, "largest_shares": {"Ge66": 0.15, "Ge64": 0.04, "Ge63": 0.04, "Ge69": 0.04}}, {"eV": -0.02, "spin": "up", "filling": 1.0, "share_on_the_near_atoms": 0.6, "largest_shares": {"Ge69": 0.15, "Ge66": 0.1, "Ge57": 0.05, "Ge68": 0.05}}, {"eV": 0.47, "spin": "down", "filling": 0.0, "share_on_the_near_atoms": 0.63, "largest_shares": {"Ge69": 0.1, "Ge47": 0.09, "Ge64": 0.08, "Ge66": 0.06}}, {"eV": 0.57, "spin": "up", "filling": 0.0, "share_on_the_near_atoms": 0.6, "largest_shares": {"Ge64": 0.15, "Ge47": 0.14, "Ge39": 0.07, "Ge73": 0.05}}, {"eV": 0.7, "spin": "down", "filling": 0.0, "share_on_the_near_atoms": 0.63, "largest_shares": {"Ge69": 0.14, "Ge64": 0.09, "Ge47": 0.07, "Ge60": 0.04}}], "included_correction_for_periodic_images_eV": 0.03, "near_atoms_angstrom": {"Ge64": [-1.76, -0.97, 0.29], "Ge66": [0.06, 1.92, 0.79], "Ge47": [-0.34, -0.2, -2.1], "Ge69": [1.86, -1.08, 0.9], "Ge73": [-1.83, -0.95, 2.84], "Ge39": [1.72, 1.03, -3.13], "Ge57": [-1.89, 3.34, -0.01], "Ge63": [1.89, 3.4, 0.03], "Ge59": [3.9, 0.0, 0.04], "Ge55": [1.99, -3.4, -0.05], "Ge58": [-2.01, -3.43, -0.11], "Ge41": [-2.12, 1.07, -3.25], "Ge75": [0.03, 2.37, 3.26], "Ge60": [-4.03, 0.03, -0.08], "Ge37": [-0.11, -2.38, -3.29], "Ge78": [2.04, -1.25, 3.39], "Ge82": [-0.1, -2.4, 3.81]}}, "change of HSE06's formation energy in a cell of twice the area, eV": -0.02}, {"charge": "−2", "formation_energy_eV": {"HSE06": 3.58, "HISS": 4.63, "r²SCAN": 3.08}, "in_HSE06": {"net_spin_moment_mu_B": 0, "atoms": [{"atom": "Ge64", "bonds_angstrom": {"Ge58": 2.494, "Ge73": 2.496, "Ge60": 2.548}, "bond_angles_degrees": [96.3, 100.2, 100.4], "iao_charge": -0.1, "iao_charge_in_the_clean_stack": -0.01}, {"atom": "Ge69", "bonds_angstrom": {"Ge59": 2.513, "Ge78": 2.521, "Ge55": 2.535}, "bond_angles_degrees": [100.1, 106.7, 109.1], "iao_charge": -0.02, "iao_charge_in_the_clean_stack": -0.01}, {"atom": "Ge66", "bonds_angstrom": {"Ge63": 2.477, "Ge75": 2.545, "Ge57": 2.57}, "bond_angles_degrees": [96.6, 99.2, 102.7], "iao_charge": -0.09, "iao_charge_in_the_clean_stack": -0.01}, {"atom": "Ge47", "bonds_angstrom": {"Ge41": 2.481, "Ge37": 2.527, "Ge39": 2.532}, "bond_angles_degrees": [96.8, 97.3, 99.2], "iao_charge": -0.12, "iao_charge_in_the_clean_stack": 0.0}], "distances_across_the_defect_angstrom": {"Ge64–Ge47": 3.15, "Ge69–Ge66": 3.34, "Ge66–Ge47": 3.35, "Ge64–Ge66": 3.38, "Ge64–Ge69": 3.42, "Ge69–Ge47": 3.65}, "largest_move_of_a_host_atom_angstrom": {"within 5 Å": 0.5, "beyond": 0.74}, "localised_orbitals": [{"eV": -0.21, "spin": "both", "filling": 1.0, "share_on_the_near_atoms": 0.55, "largest_shares": {"Ge66": 0.11, "Ge64": 0.07, "Ge47": 0.06, "Ge63": 0.04}}, {"eV": 0.12, "spin": "both", "filling": 1.0, "share_on_the_near_atoms": 0.6, "largest_shares": {"Ge47": 0.13, "Ge64": 0.11, "Ge39": 0.05, "Ge73": 0.05}}, {"eV": 0.64, "spin": "both", "filling": 0.0, "share_on_the_near_atoms": 0.63, "largest_shares": {"Ge69": 0.15, "Ge64": 0.07, "Ge66": 0.07, "Ge60": 0.05}}], "included_correction_for_periodic_images_eV": 0.12, "near_atoms_angstrom": {"Ge66": [0.1, 1.86, 0.73], "Ge64": [-1.67, -1.01, 0.5], "Ge47": [-0.12, 0.0, -2.05], "Ge69": [1.72, -1.05, 0.92], "Ge73": [-1.99, -1.04, 2.98], "Ge57": [-1.89, 3.3, -0.04], "Ge59": [3.81, 0.0, 0.0], "Ge55": [1.92, -3.38, -0.07], "Ge63": [1.88, 3.42, -0.03], "Ge39": [1.79, 1.1, -3.31], "Ge37": [-0.06, -2.21, -3.28], "Ge60": [-3.96, -0.04, -0.05], "Ge75": [-0.01, 2.31, 3.23], "Ge41": [-1.97, 1.09, -3.28], "Ge58": [-2.06, -3.41, -0.04], "Ge78": [1.95, -1.31, 3.42], "Ge82": [-0.2, -2.44, 3.88]}}, "change of HSE06's formation energy in a cell of twice the area, eV": -0.31, "higher_forms_without_the_electronic_search": {"HSE06": [{"eV_higher": 0.06, "net_spin_moment_mu_B": 2}], "r²SCAN": [{"eV_higher": 0.09, "net_spin_moment_mu_B": 2}]}}, {"charge": "−3", "formation_energy_eV": {"HSE06": 4.1, "HISS": 5.34, "r²SCAN": 3.43}, "in_HSE06": {"net_spin_moment_mu_B": 1, "atoms": [{"atom": "Ge64", "bonds_angstrom": {"Ge73": 2.504, "Ge58": 2.54, "Ge60": 2.541}, "bond_angles_degrees": [94.8, 96.9, 96.9], "iao_charge": -0.12, "iao_charge_in_the_clean_stack": -0.01}, {"atom": "Ge69", "bonds_angstrom": {"Ge59": 2.511, "Ge55": 2.519, "Ge78": 2.545}, "bond_angles_degrees": [100.2, 104.8, 106.5], "iao_charge": -0.06, "iao_charge_in_the_clean_stack": -0.01}, {"atom": "Ge66", "bonds_angstrom": {"Ge63": 2.506, "Ge75": 2.549, "Ge57": 2.55}, "bond_angles_degrees": [95.7, 99.3, 100.7], "iao_charge": -0.11, "iao_charge_in_the_clean_stack": -0.01}, {"atom": "Ge47", "bonds_angstrom": {"Ge41": 2.502, "Ge39": 2.516, "Ge37": 2.516}, "bond_angles_degrees": [96.7, 97.5, 98.2], "iao_charge": -0.12, "iao_charge_in_the_clean_stack": 0.0}], "distances_across_the_defect_angstrom": {"Ge64–Ge47": 3.14, "Ge64–Ge66": 3.17, "Ge64–Ge69": 3.33, "Ge66–Ge47": 3.34, "Ge69–Ge66": 3.35, "Ge69–Ge47": 3.5}, "largest_move_of_a_host_atom_angstrom": {"within 5 Å": 0.53, "beyond": 0.73}, "hirshfeld_spins": {"Ge69": 0.23, "Ge66": 0.07, "Ge64": 0.06, "Ge60": 0.05}, "hyperfine_couplings_MHz": [{"atom": "Ge69", "isotope": "Ge-73", "isotropic": -146.3, "principal_values": [-167.5, -136.3, -135.0]}, {"atom": "Ge66", "isotope": "Ge-73", "isotropic": -85.8, "principal_values": [-90.6, -84.1, -82.8]}, {"atom": "Ge64", "isotope": "Ge-73", "isotropic": -41.1, "principal_values": [-44.5, -39.8, -39.1]}, {"atom": "Ge60", "isotope": "Ge-73", "isotropic": -13.8, "principal_values": [-19.6, -11.3, -10.4]}], "localised_orbitals": [{"eV": 0.1, "spin": "down", "filling": 1.0, "share_on_the_near_atoms": 0.59, "largest_shares": {"Ge66": 0.12, "Ge47": 0.09, "Ge64": 0.05, "Ge75": 0.04}}, {"eV": 0.26, "spin": "up", "filling": 1.0, "share_on_the_near_atoms": 0.6, "largest_shares": {"Ge64": 0.12, "Ge47": 0.11, "Ge66": 0.06, "Ge73": 0.05}}, {"eV": 0.33, "spin": "down", "filling": 1.0, "share_on_the_near_atoms": 0.61, "largest_shares": {"Ge64": 0.14, "Ge47": 0.12, "Ge39": 0.06, "Ge73": 0.06}}, {"eV": 0.44, "spin": "up", "filling": 1.0, "share_on_the_near_atoms": 0.59, "largest_shares": {"Ge69": 0.13, "Ge64": 0.07, "Ge66": 0.06, "Ge60": 0.05}}, {"eV": 0.94, "spin": "down", "filling": 0.0, "share_on_the_near_atoms": 0.63, "largest_shares": {"Ge69": 0.18, "Ge66": 0.06, "Ge64": 0.06, "Ge60": 0.05}}], "included_correction_for_periodic_images_eV": 0.3, "near_atoms_angstrom": {"Ge64": [-1.63, -0.88, 0.52], "Ge66": [0.0, 1.83, 0.74], "Ge47": [-0.02, -0.03, -2.04], "Ge69": [1.68, -1.06, 0.84], "Ge73": [-2.02, -1.04, 2.99], "Ge59": [3.81, -0.03, 0.0], "Ge63": [1.83, 3.37, -0.01], "Ge57": [-1.92, 3.34, -0.01], "Ge58": [-2.04, -3.33, -0.01], "Ge41": [-1.93, 1.07, -3.23], "Ge55": [1.94, -3.4, -0.06], "Ge39": [1.82, 1.08, -3.34], "Ge37": [-0.03, -2.21, -3.29], "Ge60": [-3.97, -0.05, -0.01], "Ge75": [-0.04, 2.32, 3.24], "Ge78": [1.94, -1.3, 3.36], "Ge82": [-0.22, -2.42, 3.88]}}, "change of HSE06's formation energy in a cell of twice the area, eV": -0.02}, {"charge": "−4", "formation_energy_eV": {"HSE06": 4.87, "HISS": 6.39, "r²SCAN": 4.02}, "in_HSE06": {"net_spin_moment_mu_B": 0, "atoms": [{"atom": "Ge64", "bonds_angstrom": {"Ge73": 2.514, "Ge60": 2.545, "Ge58": 2.559}, "bond_angles_degrees": [93.3, 94.7, 95.1], "iao_charge": -0.1, "iao_charge_in_the_clean_stack": -0.01}, {"atom": "Ge69", "bonds_angstrom": {"Ge55": 2.526, "Ge59": 2.541, "Ge78": 2.586}, "bond_angles_degrees": [95.7, 99.9, 100.3], "iao_charge": -0.14, "iao_charge_in_the_clean_stack": -0.01}, {"atom": "Ge66", "bonds_angstrom": {"Ge57": 2.52, "Ge63": 2.522, "Ge75": 2.558}, "bond_angles_degrees": [96.8, 99.0, 99.3], "iao_charge": -0.12, "iao_charge_in_the_clean_stack": -0.01}, {"atom": "Ge47", "bonds_angstrom": {"Ge41": 2.511, "Ge39": 2.52, "Ge37": 2.52}, "bond_angles_degrees": [96.7, 97.2, 98.3], "iao_charge": -0.1, "iao_charge_in_the_clean_stack": 0.0}], "distances_across_the_defect_angstrom": {"Ge64–Ge66": 3.07, "Ge64–Ge47": 3.07, "Ge64–Ge69": 3.13, "Ge69–Ge66": 3.29, "Ge66–Ge47": 3.3, "Ge69–Ge47": 3.32}, "largest_move_of_a_host_atom_angstrom": {"within 5 Å": 0.6, "beyond": 0.74}, "localised_orbitals": [{"eV": 0.28, "spin": "both", "filling": 1.0, "share_on_the_near_atoms": 0.56, "largest_shares": {"Ge47": 0.1, "Ge66": 0.09, "Ge69": 0.04, "Ge75": 0.04}}, {"eV": 0.48, "spin": "both", "filling": 1.0, "share_on_the_near_atoms": 0.61, "largest_shares": {"Ge64": 0.14, "Ge47": 0.09, "Ge66": 0.06, "Ge58": 0.06}}, {"eV": 0.71, "spin": "both", "filling": 1.0, "share_on_the_near_atoms": 0.6, "largest_shares": {"Ge69": 0.13, "Ge66": 0.07, "Ge60": 0.05, "Ge55": 0.05}}], "included_correction_for_periodic_images_eV": 0.55, "near_atoms_angstrom": {"Ge64": [-1.58, -0.82, 0.51], "Ge66": [-0.08, 1.84, 0.7], "Ge69": [1.53, -1.03, 0.76], "Ge47": [-0.01, -0.03, -2.01], "Ge73": [-2.0, -1.03, 2.97], "Ge59": [3.77, -0.09, 0.03], "Ge63": [1.83, 3.34, -0.01], "Ge58": [-2.03, -3.29, 0.0], "Ge41": [-1.92, 1.07, -3.2], "Ge57": [-1.94, 3.39, 0.02], "Ge55": [1.99, -3.39, -0.02], "Ge37": [-0.02, -2.22, -3.26], "Ge39": [1.83, 1.07, -3.33], "Ge60": [-3.96, -0.06, 0.02], "Ge75": [-0.04, 2.32, 3.21], "Ge78": [1.94, -1.31, 3.29], "Ge82": [-0.2, -2.41, 3.88]}}, "change of HSE06's formation energy in a cell of twice the area, eV": 0.05, "higher_forms_without_the_electronic_search": {"r²SCAN": [{"eV_higher": 1.13, "net_spin_moment_mu_B": 0}]}}], "HSE06's levels beyond that range, without the electronic search, eV": {"+1/0": -0.47}, "charges_tried_and_not_held": {"r²SCAN": {"+4": "a hole lay in the stack's own filled states, wholly or in part", "+3": "a hole lay in the stack's own filled states, wholly or in part"}}, "agreement_of_the_functionals": {"formation_energies_of_one_sign": "5 of 5"}, "run_times": ["r²SCAN relaxation in our DFT code (187 atoms): 116 s on 16 vCPUs (AMD EPYC).", "search of the defect's forms with the learned potential PET-MAD, 2 runs (186 atoms): 164 to 170 s each on 16 vCPUs (AMD EPYC, Intel Xeon).", "r²SCAN single point with a search for lower states in our DFT code (187 atoms): 158 s on 16 vCPUs (AMD EPYC).", "r²SCAN rough single points on the proposed forms in our DFT code, 6 runs (186 atoms): 75 to 186 s each on 16 vCPUs (AMD EPYC 9755, Intel Xeon 6975P-C).", "r²SCAN relaxation in our DFT code, 49 runs (186 to 187 atoms): 12 to 29 s each on one H100.", "relaxations with a learned potential, and not DFT, 12 runs (186 atoms): 4 to 9 s each on one shared H100.", "r²SCAN single point with a search for lower states in our DFT code, 6 runs (186 atoms): 12 to 18 s each on one H100.", "HSE06 relaxation in our DFT code (187 atoms): 456 s on 16 vCPUs (AMD EPYC).", "HSE06 single point with a search for lower states in our DFT code, 14 runs (186 to 187 atoms): 39 to 142 s each on one H100.", "HSE06 relaxation in our DFT code, 12 runs (186 to 373 atoms): 19 to 137 s each on one H100.", "HISS single point with a search for lower states in our DFT code, 5 runs (186 atoms): 55 to 219 s each on one H100.", "HISS single point with a search for lower states in our DFT code (187 atoms): 71 s on one H200.", "TASK single point with a search for lower states in our DFT code, 5 runs (186 atoms): 13 to 18 s each on one H100.", "TASK single point with a search for lower states in our DFT code (187 atoms): 157 s on 16 vCPUs (AMD EPYC).", "HSE06 relaxation in our DFT code (374 atoms): 2,540 s on 60 vCPUs (Intel Xeon)."]}